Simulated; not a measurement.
{"formula": "Pd2PtTe6", "space_group": "C2/m", "property": "electric field gradients and quadrupole couplings", "method": {"name": "r²SCAN+rVV10", "program": "our DFT code", "known_error": "These runs use's own PAW data, which differ from the ground state's."}, "notes": ["The gradients are for atoms at rest. Vzz is the tensor's principal value of largest size. A coupling is the size of eQVzz/h, for the isotope's tabulated quadrupole moment Q (Stone, IAEA, INDC(NDS)-0833, 2021). A site's number counts its element's sites in the structure's order.", "Spin–orbit coupling is left out, which can move the gradients at and beside Pt and Te. In our tests it moved some heavy elements' by next to nothing, and Bi's in Bi₂Se₃ by over half.", "We haven't compared a gradient at Pt with measurement, so the known error doesn't cover it."], "caution": "Some of these results are doubtful; see the notes after them.", "structure": {"cell": {"a": 16.662, "b": 3.974, "c": 7.323, "beta": 98.07}, "sites": [["Pd", "4i", 0.3333, 0, 0.668], ["Pt", "2a", 0, 0, 0], ["Te", "4i", 0.1618, 0, 0.0818], ["Te", "4i", 0.1712, 0, 0.5822], ["Te", "4i", 0.4956, 0, 0.7528]], "relaxed_in": "r²SCAN+rVV10", "starting_structure": "a calculated one from the Alexandria database"}, "values": {"sites": {"Pd": {"Vzz_1e21_V_per_m2": 2.18, "asymmetry": 0.0, "isotope": "105Pd", "quadrupole_coupling_size_MHz": 34.8, "highest_NQR_line_MHz": 10.5}, "Pt": {"Vzz_1e21_V_per_m2": 7.18, "asymmetry": 0.1, "Vzz_axis": "at 54° to its shortest bond (to Te)"}, "Te1": {"Vzz_1e21_V_per_m2": -5.85, "asymmetry": 0.49}, "Te2": {"Vzz_1e21_V_per_m2": 7.76, "asymmetry": 0.05}, "Te3": {"Vzz_1e21_V_per_m2": -4.26, "asymmetry": 0.52}}}, "ground_state": {"method": "r²SCAN+rVV10", "program": "our DFT code", "energy_above_hull_meV_per_atom": 53, "magnetic_order": "none"}, "notes_on_the_results": {"notes": ["By Löwdin's projections in our DFT code, Pt's d orbitals hold 8.88 electrons, and dxy + dx²−y² − (dxz + dyz)/2 − dz² is −0.02, with z along the axis of Vzz. These counts move charge from anions to cations, so they compare only between sites with like neighbours, and to about 0.03 electron. A positive imbalance makes Vzz more positive, but uneven p orbitals, which aren't counted, often outweigh it.", "The gradient at Pd and Pt is what is left of large parts that cancel. In our repeats of gradients over 0.3 × 10²¹ V/m² that passed our other checks, our DFT code's and VASP's sizes differed by over a quarter at 3 of 36 sites of Pd.", "At Pd, Te1, Te2 and Te3, a coarser mesh of k-points may change the gradient by up to a quarter, or by 0.04 × 10²¹ V/m² where it is small."]}, "run_times": {"this_property": ["Our DFT code, r²SCAN+rVV10 single point with electric field gradients (9 atoms, 1,728 k-points): 57 s on 16 vCPUs (Intel Xeon).", "Our DFT code, r²SCAN+rVV10 single point with electric field gradients on a coarser k-mesh as a check (9 atoms, 972 k-points): 32 s on 16 vCPUs (Intel Xeon).", "Our DFT code, r²SCAN+rVV10 single point (9 atoms, 450 k-points): 26 s on 16 vCPUs (AMD EPYC).", "Together these used 31 vCPU-minutes."]}}